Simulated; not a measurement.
{"formula": "HgCr2Se4", "space_group": "Fd-3m", "property": "relaxed structure and ground state", "method": {"name": "HSEsol", "program": "dft", "in_general": "The crystal is relaxed with density functional theory in a plane-wave PAW code, using HSEsol, a hybrid of PBEsol with a quarter of exact exchange at short range, with spin. DFT starts from a learned potential's guess (PET-MAD or PET-OMat) where that lies near the starting structure, and from the starting structure too where the guess goes far. A few collinear magnetic orders are tried wherever a moment survives, and the relaxation keeps the starting symmetry unless such an order lowers it. All this is at 0 K, for perfectly ordered crystals, without zero-point energy, spin–orbit coupling, a Hubbard U or long-range dispersion forces. Here r²SCAN relaxes each crystal first and searches its magnetic orders. HSEsol then relaxes it again on a coarser k-mesh, and its energy is corrected to the usual mesh by the change that r²SCAN shows between the two. In HSE06, where we tested it, that leaves an error of about 2 meV per atom in an insulator, and up to 20 in a metal. Where both functionals give a crystal no moments and a gap of over 0.15 eV, and r²SCAN shows that the coarser mesh displaces its structure, that is corrected in the same way.", "caveats": ["HSEsol keeps HSE06's screening length, which HSE06's authors chose partly by its agreement with 13 solids' measured band gaps, and this crystal may have been among them."]}, "caution": "Some of these results are doubtful; see the notes after them.", "structure": {"origin_choice": 2, "cell": {"a": 10.7}, "sites": [["Hg", "8a", 0.125, 0.125, 0.125], ["Cr", "16d", 0.5, 0.5, 0.5], ["Se", "32e", 0.2652, 0.2652, 0.2652]], "relaxed_in": "HSEsol", "starting_structure": "a calculated one from the Materials Project", "before_relaxation": {"space_group": "Fd-3m", "origin_choice": 2, "cell": {"a": 10.838}, "sites": [["Hg", "8a", 0.125, 0.125, 0.125], ["Cr", "16d", 0.5, 0.5, 0.5], ["Se", "32e", 0.2655, 0.2655, 0.2655]]}}, "values": {"volume_Å3_per_atom": 21.88, "density_g_per_cm3": 6.73, "formation_energy_eV_per_atom": -0.756, "band_gap_eV": 0.34, "least_direct_gap_eV": 0.51, "magnetic_order": "ferromagnetic", "net_spin_moment_μB_per_formula_unit": 6.0, "largest_atomic_spin_moment_μB": 2.99}, "notes_on_the_results": {"notes": ["Relaxed HgCr₂Se₄: space group Fd-3m, 14 atoms in the primitive cell, 21.88 Å³ per atom, 6.73 g/cm³", "Neighbours: Hg has 4 Se at 2.60 Å [HgSe₄ tetrahedron]. Cr has 6 Se at 2.52 Å [CrSe₆ octahedron, angles 82 to 98°]. Se has 3 Cr at 2.52 Å and 1 Hg at 2.60 Å. The shortest Cr–Cr distance is 3.78 Å.", "Formation energy: −0.756 eV per atom, from solid Hg (space group R-3m), antiferromagnetic bcc Cr (space group Im-3m) and trigonal Se (space group P3_121).", "Magnetism: ferromagnetic, with a net moment of 6.00 μB per formula unit (μ₀M = 0.457 T). The moments within atomic spheres, whose radii are about 0.4 of each atom's shortest bond and so grow with it, are Cr 2.99, Se −0.12 μB. r²SCAN searched the magnetic orders from six collinear starts, and its best with opposed spins was then relaxed in HSEsol too. In HSEsol that lies 16.4 meV per Cr above parallel spins. In r²SCAN itself, the best order with opposed spins lies 17.2 meV per Cr above parallel spins.", "r²SCAN had relaxed the crystal to 22.67 Å³ per atom.", "In our tests HSE06 gave gaps of over 1 eV to several magnetic chalcogenides of V to Ni that may really be metals. So this one's gap may be false too, and its energy and structure are less sure than usual.", "Band gap (HSEsol): 0.34 eV, from the top of the valence bands at Γ in the majority spin to the bottom of the conduction bands at Γ in the other. The least direct gap within one spin is 0.51 eV, at Γ. On this structure r²SCAN has no gap."], "on_the_method": {"caveats": ["In our tests HSE06 gave gaps of over 1 eV to several magnetic chalcogenides of V to Ni that may really be metals. So this one's gap may be false too, and its energy and structure are less sure than usual."]}}, "run_times": {"this_calculation": ["r²SCAN single point, 6 runs: from 5 s (14 atoms, 5×5×5 k-mesh, light settings) to 1.7 min (28 atoms, 16 k-points, spin-polarised) on 4 vCPUs, summing to 3.0 min.", "r²SCAN single point, 9 runs (spin-polarised): from 7 s (14 atoms, 7×7×7 k-mesh) to 91 s (28 atoms, 196 k-points) on 16 vCPUs, summing to 3.9 min.", "r²SCAN relaxation, 2 runs (spin-polarised): 15 s (14 atoms, 5×5×5 k-mesh, 5 steps) and 1.8 min (28 atoms, 256 k-points, 4 steps) on 16 vCPUs.", "r²SCAN+U single point, 16 runs (14 atoms, spin-polarised): from 5 s (3×3×3 k-mesh) to 2.2 min (128 k-points) on 4 vCPUs, summing to 13 min.", "r²SCAN+U single point, 4 runs (28 atoms, spin-polarised): from 11 s (32 k-points, light settings) to 19 s (64 k-points) on 16 vCPUs, summing to 57 s.", "r²SCAN+U search for the lowest filling of the orbitals, 2 runs (14 atoms, 2×2×2 k-mesh, spin-polarised, light settings): 5 to 7 s each on 4 vCPUs (AMD EPYC).", "HSEsol single point, 2 runs (14 atoms, 32 k-points, spin-polarised): 1.9 to 2.6 min each on 16 vCPUs.", "HSEsol single point, 2 runs (28 atoms, 16 k-points, spin-polarised): 4.1 to 10 min each on 32 vCPUs.", "PBEsol+U single point, 18 runs (spin-polarised): from 8 s (14 atoms, 2×2×2 k-mesh) to 2.8 min (28 atoms, 4 k-points) on 4 vCPUs, summing to 17 min.", "PBEsol+U search for the lowest filling of the orbitals, 3 runs (spin-polarised, light settings): from 33 s to 2.6 min (both of those: 14 atoms, 2×2×2 k-mesh) on 4 vCPUs, summing to 4.5 min.", "HSEsol relaxation (14 atoms, 32 k-points, spin-polarised, 5 steps): 9.7 min on 16 vCPUs (Intel Xeon).", "HSEsol relaxation (28 atoms, 16 k-points, spin-polarised, 5 steps): 21 min on 32 vCPUs (Intel Xeon).", "r²SCAN single point with band energies, 5 runs (14 atoms, 7×7×7 k-mesh, spin-polarised): from 10 s (bands at 2 k-points) to 53 s (bands at 108 k-points) on 16 vCPUs, summing to 2.1 min.", "HSEsol single point with band energies, 2 runs (14 atoms, 4×4×4 k-mesh, spin-polarised): 1.8 min (bands at 1 k-point) and 4.2 min (bands at 2 k-points) on 16 vCPUs.", "HSEsol single point with band energies (14 atoms, 4×4×4 k-mesh, bands at 1 k-point, spin-polarised): 2.0 min on 32 vCPUs (Intel Xeon).", "Together these used 30 vCPU-hours."]}}